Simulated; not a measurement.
{"formula": "RuSb2", "space_group": "Pnnm", "property": "vacancy", "of": {"defect": "Ru vacancy", "charge": 0}, "method": {"name": "r²SCAN supercell, relaxed in a fixed cell", "program": "dft", "known_error": "In 25 pure metals the vacancy's energy was 0.3 eV from the measured one on average and up to 1.1 eV off, and five vacancies other than O's in compounds with a gap were 0.2 to 1.1 eV too low; no alloy or metallic compound was checked, and of magnetic compounds only two oxides, whose O vacancies were 0.3 and 0.9 eV too high."}, "notes": ["It is in a supercell of 72 atoms that repeats every 12.0 Å.", "In the compound the chemical potential of Ru is at most its element's, and wherever it is lower, the vacancy costs less by as much.", "Only the neutral defect was calculated, though in a crystal with a gap a charged one may cost less.", "The values leave out spin–orbit coupling."], "caution": "The crystal's structure or ground state is in some doubt; see the notes after the results.", "structure": {"cell": {"a": 5.979, "b": 6.714, "c": 3.214}, "sites": [["Ru", "2a", 0, 0, 0], ["Sb", "4g", 0.1825, 0.3588, 0]], "relaxed_in": "r²SCAN", "starting_structure": "a measured one from the Crystallography Open Database"}, "values": {"formation_energy_with_its_atom_put_in_its_element_eV": 2.16, "the_same_with_no_atom_moved_eV": 2.44, "element_as": "hcp Ru (space group P6_3/mmc)", "change_of_net_moment_muB": 0.0}, "ground_state": {"method": "r²SCAN", "program": "dft", "energy_above_hull_meV_per_atom": 0, "magnetic_order": "none"}, "notes_on_the_results": {"notes": ["Relaxing moves the nearest atoms: 6 Sb by between 0.12 Å inwards and 0.07 Å outwards.", "The crystal's gap in r²SCAN is 0.15 eV, and the vacancy leaves no level deep in it, and no free electrons or holes.", "A learned potential (PET-OMat) gave DFT its first guess, and found no other low minimum by pushing the atoms around this vacancy. Eight further starting structures for DFT had a new bond or two between the vacancy's anions, or one anion moved into the empty site. Those gave no clearly lower form. Also relaxed: the same site from a starting structure with an anion in the empty site, 2.96 eV higher (its largest move is Sb's 2.54 Å, its shortest new contact is Ru–Sb at 2.71 Å and its highest filled level lies about 0.1 eV above the valence band).", "The remaining notes are on the crystal's structure and ground state.", "In r²SCAN, a gap as narrow as this crystal's is often half the real one, or less."]}, "run_times": {"this_property": ["The learned potential PET-OMat, relaxations of a supercell with a vacancy (71 atoms, 1 defect position): 33 s on 16 vCPUs (AMD EPYC).", "r²SCAN relaxation in a fixed cell, 10 runs (8 k-points): from 30 s (71 atoms, 5 steps) to 3.0 min (71 atoms, 13 steps) on 16 vCPUs, summing to 13 min.", "r²SCAN single point, 20 runs (71 atoms): from 16 s (8 k-points) to 2.1 min (8 k-points, spin-polarised) on 16 vCPUs, summing to 23 min.", "r²SCAN single point, 2 runs (6 atoms): 7 s (96 k-points) and 12 s (384 k-points) on 4 vCPUs (AMD EPYC).", "Together these used 9.7 vCPU-hours.", "Its runs, timed or not, include those on the perfect crystal, but not any shared ones behind its element's energy."]}}